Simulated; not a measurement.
{"formula": "Zn3InAlO6", "space_group": "R3m", "property": "orbital make-up of the electronic states", "method": {"name": "r²SCAN, with Löwdin's projections of the states", "program": "our DFT code", "known_error": "In our tests on 61 crystals, our DFT code and VASP agreed within 0.05 eV on a centre and 1 point on a share nine times in ten, but another choice of orbitals often changes a share by 10 to 60% of itself, and typically moves a centre by 0.1 eV, or by 0.3 for an early metal's d and 0.7 for a metal's p."}, "notes": ["Our DFT code projects the states on free atoms' orbitals, made orthogonal by Löwdin's method, and our own script averages over energy, so counts and shares are approximate.", "A shell's centre is the mean energy of the middle 80% of its filled states, over all its element's atoms, and its marks are the means around their 10% and 90% points. Its count includes its share of the bonds, so a formally empty shell has one too.", "What a shell has below the lowest energy that is counted, as in the 2s bands of N, O and F, is left out, so its count can be short.", "In our tests against measurement (in arXiv:1505.05245 and arXiv:2007.11150), r²SCAN put the d states of Zn and Cd 1.6 to 3.2 eV too high.", "Energies are from the valence-band top, and states are counted down to −12 eV, or −17 for Zn 3d and In 5s. A shell may have gaps between its marks, so its centre is a mean and needn't be a level. Weight in a distant band can pull a mark far out, and the centre too.", "The shares of the highest filled and the lowest empty state are means over any states that are degenerate with them. Those within 0.3 eV can differ, since a flatter band nearby can outweigh that state.", "These states are calculated without spin–orbit coupling, which would split In 5p.", "The remaining notes are on the crystal's structure and ground state.", "The gap of an oxide of Zn, Cd, In or tetravalent Sn in r²SCAN is often half the real one."], "caution": "Some of these results are doubtful; see the notes after them.", "values": {"filled_shells": {"Zn 3d": {"electrons_per_atom": 9.9, "centre_eV": -4.33, "lower_mark_eV": -5.5, "upper_mark_eV": -2.0}, "In 5s": {"electrons_per_atom": 0.5, "centre_eV": -5.05, "lower_mark_eV": -5.9, "upper_mark_eV": -3.2}, "In 5p": {"electrons_per_atom": 0.7, "centre_eV": -3.46, "lower_mark_eV": -5.5, "upper_mark_eV": -1.7}, "Al 3p": {"electrons_per_atom": 0.7, "centre_eV": -4.7, "lower_mark_eV": -6.5, "upper_mark_eV": -2.2}, "O 2p": {"electrons_per_atom": 5.2, "centre_eV": -2.99, "lower_mark_eV": -5.7, "upper_mark_eV": -0.7}}, "shares_within_0.3_eV_of_the_valence_band_top_percent": {"O 2p": 75, "Zn 3d": 23, "the rest": 2}, "shares_within_0.3_eV_of_the_conduction_band_bottom_percent": {"In 5s": 20, "O 2p": 10, "In 5p": 1, "the rest": 68}, "shares_of_the_highest_filled_state_percent": {"O 2p": 74, "Zn 3d": 24, "the rest": 1}, "shares_of_the_lowest_empty_state_percent": {"In 5s": 21, "O 2p": 5, "the rest": 74}}, "structure": {"cell": {"a": 3.249, "c": 41.285}, "sites": [["Zn", "3a", 0, 0, 0], ["Zn", "3a", 0, 0, 0.1222], ["Zn", "3a", 0, 0, 0.5184], ["In", "3a", 0, 0, 0.2592], ["Al", "3a", 0, 0, 0.3944], ["O", "3a", 0, 0, 0.0612], ["O", "3a", 0, 0, 0.1699], ["O", "3a", 0, 0, 0.349], ["O", "3a", 0, 0, 0.44], ["O", "3a", 0, 0, 0.5659], ["O", "3a", 0, 0, 0.9527]], "relaxed_in": "r²SCAN", "starting_structure": "a calculated one, made by putting other elements into a structure from the Materials Project or the Crystallography Open Database and relaxing it with the learned potential PET-OMat"}, "ground_state": {"method": "r²SCAN", "program": "our DFT code", "energy_above_hull_meV_per_atom": 33, "magnetic_order": "none"}, "notes_on_the_results": {"notes": ["The rest of the states lies in shells that aren't named, such as most elements' outer s, or in no orbital, as between the atoms. At the conduction-band bottom it is so large that the named shells are a poor description. Most metals' empty p shells aren't projected on, so their neighbours' counts and shares take in part of that weight."]}, "run_times": {"this_property": ["Our DFT code, r²SCAN single point with density of states (11 atoms, 9×9×9 k-mesh, 20×20×20 k-mesh for the density of states): 44 s on 16 vCPUs (AMD EPYC)."]}}